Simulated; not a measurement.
{"reaction": "AsH2(nPr) → AsH + C3H8", "what": "Reductive elimination of H–nPr from propylarsine, in the gas", "ligands": {"nPr": "propyl"}, "about": "Each species is calculated as one uncharged molecule in vacuum, in its lowest form found, whatever its form in a real solid, liquid or vapour. Molecules are chosen to fill series, and some have never been made.", "series": ["Reductive elimination of H–nPr from MH2(nPr), in the gas", "Reductive elimination of H–X from AsH2X, in the gas"], "method": {"program": "The DFT code, in Gaussian basis sets, with all electrons and scalar relativity (X2C).", "structures": "Shapes, conformers and spins were searched with the learned potential OrbMol-v2. The lowest few of each spin were then relaxed in PBE0-D3(BJ), which also gave the harmonic vibrations. That used x2c-TZVPPall on C and H, and the energies' basis on other atoms.", "energies": "Single points on those structures, each with a search for lower electronic states, in x2c-TZVPPall (quadruple zeta from K on) with added diffuse functions, and with no counterpoise correction. Open shells are unrestricted, and so is a singlet where that lowers it. Each species has the spin that is lowest in ωB97M-V, which is the main method. ωB97M(2) is a double hybrid.", "CCSD(T)": "On restricted Hartree–Fock orbitals, in x2c-TZVPPall, plus MP2's change on going to x2c-QZVPPall with added diffuse functions. Hf to Hg instead have cc-pwCVTZ-PP and cc-pwCVQZ-PP, with core potentials. The valence is correlated, with any shells just under it, and the rest is frozen. It isn't extrapolated to a complete basis.", "thermal_terms": "An ideal gas at 1 bar, of rigid rotors with PBE0-D3(BJ)'s unscaled harmonic vibrations. The entropy of modes under about 100 cm⁻¹ is damped by Grimme's formula. Only one conformer counts, so entropies and free energies of floppy molecules are rough. All the methods share these terms, and the spin–orbit shift.", "charges_and_bond_orders": "Intrinsic charges and spin populations come from the DFT code's own form of intrinsic atomic orbitals, and bond orders are Wiberg–Mayer indices in similar orbitals.", "spin_orbit_coupling": "Only degenerate radicals' first-order lowering is counted, from their PBE0 orbitals, or for a free atom from the DFT code's built-in PBE atom."}, "check_against_measurements": "This reaction counts as unchecked, as the check had too few cases like it. On 16 measured enthalpies of reductive elimination (of H2, CH4, SiH4 or a halogen, mostly from groups 13 and 14), ωB97M-V is off by a mean of 11 kJ/mol (3.7%), and passes the marks that were set beforehand.", "check_of_the_search": "Of 139 random reactions that were searched again, with 2.5 times the effort and other random starts, 0 of 263 species and 2 of 32 saddles came out over 4 kJ/mol lower. The largest fall in a barrier was 41 kJ/mol (13%). The reaction enthalpies moved by a mean of 0.1 kJ/mol (0.04%). That leaves out 1 whose repeat hadn't ended.", "products_less_reactants": {"enthalpy_at_298_K_kJ_per_mol": {"ωB97M-V": 120.8, "PBE0-D3(BJ)": 127.2, "r²SCAN-D4": 123.1, "ωB97M(2)": 129.0, "CCSD(T)": 122.3}, "agreement": "The 5 values agree on its sign. They span 8 kJ/mol, or 7% of ωB97M-V's.", "its_parts_kJ_per_mol": {"ωB97M-V electronic energy": 120.7, "spin–orbit shift": -0.7, "PBE0-D3(BJ) zero-point energy": -3.4, "heating to 298 K": 4.2}, "PBE0-D3(BJ)_entropy_at_298_K_J_per_mol_K": 143, "ωB97M-V_Gibbs_energy_at_1_bar_kJ_per_mol": {"298 K": 78, "500 K": 49, "700 K": 20}, "D3(BJ)_dispersion's_part_of_PBE0's_value_kJ_per_mol": 8.5}, "barrier": {"path": "One step, in the reactant's spin, in which a hydrogen moves from the centre to the ligand, which leaves. No other mechanism was searched, and one may be faster. No saddle in the product's spin was searched, nor the crossing to it, so the real rate may be higher or lower by powers of ten.", "search": "It's the lowest found in 24 tries with the learned potential OrbMol-v2, refined in PBE0-D3(BJ). Only the potential's own saddle, which lies close by, was followed downhill to both sides.", "check_against_measurements": "This reaction counts as unchecked, as the check had too few cases like it. A check on 9 measured activation energies (of β-hydride elimination from alkyls of B, Al and Ga, and of the decay of SiH4, Si2H6 and GeH4) missed its marks, as only 5 gave a saddle in PBE0. With ωB97M-V added for such saddles, 9 of the same cases give one, and ωB97M-V is off by a mean of 10 kJ/mol (6.3%), and most on Si2H6, whose saddle lies under its products. Its changes between like molecules are 83% off, and too few are clear for a verdict.", "notes": ["The saddle is a singlet, and leads to products of that spin or to their complex. Reaching the triplet product needs a change of spin, and a saddle in that spin may lie lower."], "from_the_separate_reactants_to_the_saddle_without_tunnelling": {"enthalpy_at_298_K_kJ_per_mol": {"ωB97M-V": 199.3, "PBE0-D3(BJ)": 198.4, "r²SCAN-D4": 198.3, "ωB97M(2)": 203.4, "CCSD(T)": 202.5}, "agreement": "The 5 values agree on its sign. They span 5 kJ/mol, or 3% of ωB97M-V's.", "its_parts_kJ_per_mol": {"ωB97M-V electronic energy": 204.8, "spin–orbit shift": 0.0, "PBE0-D3(BJ) zero-point energy": -4.9, "heating to 298 K": -0.6}, "PBE0-D3(BJ)_entropy_at_298_K_J_per_mol_K": 4, "ωB97M-V_Gibbs_energy_at_1_bar_kJ_per_mol": {"298 K": 198, "500 K": 198, "700 K": 198}, "D3(BJ)_dispersion's_part_of_PBE0's_value_kJ_per_mol": -0.9}, "saddle_in_PBE0-D3(BJ)": {"imaginary_wavenumber_cm⁻¹": 367, "breaking": [{"bond": "As–H", "length_Å": 1.645, "order": 0.48}, {"bond": "As–C", "length_Å": 2.346, "order": 0.55}], "forming": [{"bond": "C–H", "length_Å": 1.29, "order": 0.48}], "moving_hydrogen's_intrinsic_charge_e": 0.16, "centre's_intrinsic_charge_e": -0.17, "atoms_Å": "As 0.000 0.000 0.000; H 1.350 -0.898 -0.275; H 0.755 0.698 1.122; C 1.107 -1.778 -2.851; C 1.724 -0.420 -2.564; C 2.057 -0.211 -1.107; H 0.922 -1.907 -3.918; H 1.763 -2.589 -2.526; H 0.152 -1.895 -2.333; H 2.653 -0.313 -3.136; H 1.051 0.373 -2.895; H 2.340 0.800 -0.841; H 2.872 -0.878 -0.788"}}, "rates": {"method": "Transition-state theory for this one path, with no tunnelling or recrossing. It's capped where the step or its reverse would outrun the collisions of hard spheres 5 Å across. No saddle in the product's spin was searched, nor the crossing to it, so the real rate may be higher or lower by powers of ten. It's the forward rate alone, in the high-pressure limit, so a small molecule at a reactor's pressure can be far slower, and a surface far faster. The rates aren't checked against measurements, and an error of 10 kJ/mol changes one 8-fold at 300 °C. The methods share their entropies, whose error can be tenfold too, and isn't in the spread.", "200 °C": {"log10_of_the_rate_per_s": {"ωB97M-V": -8.8, "PBE0-D3(BJ)": -8.7, "r²SCAN-D4": -8.7, "ωB97M(2)": -9.3, "CCSD(T)": -9.2}, "spread_across_methods_in_powers_of_ten": 0.6, "in_ωB97M-V": {"set_by": "the saddle", "ΔH_kJ_per_mol": 198, "log10_of_the_prefactor_of_exp(−ΔH/RT)_per_s": 13.1}}, "300 °C": {"log10_of_the_rate_per_s": {"ωB97M-V": -4.9, "PBE0-D3(BJ)": -4.9, "r²SCAN-D4": -4.8, "ωB97M(2)": -5.3, "CCSD(T)": -5.2}, "spread_across_methods_in_powers_of_ten": 0.5, "in_ωB97M-V": {"set_by": "the saddle", "ΔH_kJ_per_mol": 198, "log10_of_the_prefactor_of_exp(−ΔH/RT)_per_s": 13.1}}, "400 °C": {"log10_of_the_rate_per_s": {"ωB97M-V": -2.2, "PBE0-D3(BJ)": -2.1, "r²SCAN-D4": -2.1, "ωB97M(2)": -2.5, "CCSD(T)": -2.4}, "spread_across_methods_in_powers_of_ten": 0.4, "in_ωB97M-V": {"set_by": "the saddle", "ΔH_kJ_per_mol": 197, "log10_of_the_prefactor_of_exp(−ΔH/RT)_per_s": 13.1}}}, "species": [{"species": "AsH2(nPr)", "name": "propylarsine", "formula": "C3H9As", "spin": "singlet", "starts_relaxed": {"by the learned potential": 32, "by DFT, until clearly higher": 3}, "in_PBE0-D3(BJ)": {"bonds_to_the_centre": [{"ligand": "H", "count": 2, "distances_Å": {"As–H": 1.522}, "bond_order": 0.98, "relaxed_force_constant_N_per_m": 277, "ligand's_intrinsic_charge_e": -0.03}, {"ligand": "nPr", "count": 1, "distances_Å": {"As–C": 1.973}, "bond_order": 0.99, "relaxed_force_constant_N_per_m": 234, "ligand's_intrinsic_charge_e": -0.13}], "angles_degrees": {"C–As–H": [95], "H–As–H": [92]}, "centre's_charge_e": {"intrinsic": 0.2, "Bader": 0.81}, "dipole_moment_D": 1.1, "highest_filled_level_eV": -7.15, "orbital_gap_eV": 6.85, "zero_point_energy_kJ_per_mol": 288.0, "entropy_at_298_K_J_per_mol_K": 333, "strongest_harmonic_infrared_bands_[cm⁻¹,km/mol]": [[2173, 97], [2185, 117], [3041, 30], [3054, 31], [3118, 79]], "atoms_Å": "As 0.000 0.000 0.000; H 0.460 -0.166 -1.441; H -1.076 0.994 -0.411; C -2.985 -2.955 -1.129; C -2.103 -1.718 -1.210; C -1.192 -1.573 -0.007; H -3.631 -3.041 -2.004; H -2.382 -3.864 -1.069; H -3.625 -2.924 -0.244; H -1.496 -1.755 -2.120; H -2.727 -0.824 -1.301; H -0.538 -2.443 0.095; H -1.773 -1.511 0.918"}}, {"species": "AsH", "name": "arsenic monohydride", "formula": "HAs", "spin": "triplet", "⟨S²⟩_in_ωB97M-V": 2.004, "spins_tried": ["singlet", "triplet"], "starts_relaxed": {"by the learned potential": 18, "by DFT, until clearly higher": 2}, "in_PBE0-D3(BJ)": {"bonds_to_the_centre": [{"ligand": "H", "count": 1, "distances_Å": {"As–H": 1.528}, "bond_order": 1.0, "relaxed_force_constant_N_per_m": 274, "ligand's_intrinsic_charge_e": -0.01}], "centre's_charge_e": {"intrinsic": 0.01, "Bader": 0.28}, "centre's_intrinsic_spin_population": 2.05, "dipole_moment_D": 0.14, "highest_filled_level_eV": -6.99, "orbital_gap_eV": 4.14, "zero_point_energy_kJ_per_mol": 12.9, "entropy_at_298_K_J_per_mol_K": 208, "strongest_harmonic_infrared_bands_[cm⁻¹,km/mol]": [[2162, 119]], "atoms_Å": "As 0.000 0.000 0.000; H -1.428 -0.419 0.349"}}, {"species": "C3H8", "name": "propane", "formula": "C3H8", "smiles": "CCC", "spin": "singlet"}], "run_times": ["search over shapes, conformers and spins, with the learned potential OrbMol-v2, 3 runs (2 to 13 atoms): 13 to 72 s each on 4 vCPUs (AMD EPYC).", "PBE0-D3(BJ) relaxations and vibrations, in the DFT code, 3 runs (2 to 13 atoms): 11 to 159 s each on 4 vCPUs (AMD EPYC).", "single points in four functionals, with PBE0's charges and bond orders, in the DFT code, 4 runs (2 to 13 atoms): 10 to 164 s each on 4 vCPUs (AMD EPYC).", "CCSD(T) in a triple-zeta basis, and MP2 in a quadruple-zeta one, in the DFT code, 2 runs (13 atoms): 47 to 49 s each on 16 vCPUs (AMD EPYC).", "CCSD(T) in a triple-zeta basis, and MP2 in a quadruple-zeta one, in the DFT code (2 atoms): 4 s on 4 vCPUs (AMD EPYC).", "CCSD(T) in a triple-zeta basis, and MP2 in a quadruple-zeta one, in the DFT code (11 atoms): 12 s on 8 vCPUs (AMD EPYC).", "search for the saddle point, with the learned potential OrbMol-v2 (13 atoms): 91 s on 4 vCPUs (Intel Xeon).", "PBE0-D3(BJ) saddle search and vibrations, in the DFT code (13 atoms): 130 s on 4 vCPUs (AMD EPYC)."]}